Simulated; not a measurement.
{"formula": "PbS", "space_group": "Pm-3m", "property": "orbital make-up of the electronic states", "method": {"name": "r²SCAN, with Löwdin's projections of the states", "program": "our DFT code", "known_error": "In our tests on 61 crystals, our DFT code and VASP agreed within 0.05 eV on a centre and 1 point on a share nine times in ten, but another choice of orbitals often changes a share by 10 to 60% of itself, and typically moves a centre by 0.1 eV, or by 0.3 for an early metal's d and 0.7 for a metal's p."}, "notes": ["Our DFT code projects the states on free atoms' orbitals, made orthogonal by Löwdin's method, and our own script averages over energy, so counts and shares are approximate.", "A shell's centre is the mean energy of the middle 80% of its filled states, over all its element's atoms, and its marks are the means around their 10% and 90% points. Its count includes its share of the bonds, so a formally empty shell has one too.", "Energies are from the Fermi level, and states are counted down to −17 eV. A shell may have gaps between its marks, so its centre is a mean and needn't be a level. Weight in a distant band can pull a mark far out, and the centre too.", "Densities of states are of both spins, and are converged to about 5%, except beside narrow peaks and in dips. Those at the Fermi level are averaged over about 0.1 eV, so beside a steep edge they take in its tail.", "The rest of the states lies in shells that aren't named, such as most elements' outer s, or in no orbital, as between the atoms.", "These states are calculated without spin–orbit coupling, which would split Pb 6p."], "values": {"filled_shells": {"Pb 6s": {"electrons_per_atom": 1.9, "centre_eV": -7.38, "lower_mark_eV": -9.4, "upper_mark_eV": -2.0}, "Pb 6p": {"electrons_per_atom": 1.5, "centre_eV": null, "lower_mark_eV": null, "upper_mark_eV": -1.4}, "S 3p": {"electrons_per_atom": 4.7, "centre_eV": -1.9, "lower_mark_eV": -4.6, "upper_mark_eV": -0.4}}, "states_at_the_fermi_level_per_eV_per_atom": null, "mean_states_per_eV_per_atom_in_ranges_from_the_fermi_level": {"−1.5 to 0 eV": 0.8, "−0.3 to 0 eV": 0.48, "0 to 0.3 eV": null, "0 to 1.5 eV": 0.12}, "shares_at_the_fermi_level_percent": {"S 3p": 70, "Pb 6p": 19, "Pb 6s": 10, "the rest": 1}, "states_at_the_fermi_level_per_eV_per_atom_of_its_element": null}, "structure": {"cell": {"a": 3.637}, "sites": [["Pb", "1a", 0, 0, 0], ["S", "1b", 0.5, 0.5, 0.5]], "relaxed_in": "r²SCAN", "starting_structure": "a calculated one from the Materials Project"}, "ground_state": {"method": "r²SCAN", "program": "our DFT code", "energy_above_hull_meV_per_atom": 265, "magnetic_order": "none"}, "notes_on_the_results": {"notes": ["Part of Pb 6p lies far down, among the s bands, which pull its lower mark down to −12.3 eV, and can pull its centre too, which comes out at −4.41 eV, so neither is given as a value.", "No value is given for the states at the Fermi level, since the states vary too steeply with energy there for an average to describe them.", "No value is given for the mean density of states from 0 to 0.3 eV, since the k-mesh may be too coarse for it.", "Within 1.5 eV of the Fermi level the density of states, per eV and atom and averaged over about 0.1 eV, is highest (1.03) at −0.55 eV. Within 1.5 eV of the Fermi level it is lowest (0.061) at +0.20 eV.", "The remaining notes are on the crystal's structure and ground state.", "The crystal lies 265 meV per atom above another structure of this formula, a measured one (COD 9013402) in space group Fm-3m."]}, "run_times": {"this_property": ["Our DFT code, r²SCAN single point with density of states (2 atoms, 10×10×10 k-mesh, 18×18×18 k-mesh for the density of states): 3 s on 4 vCPUs (AMD EPYC)."]}}